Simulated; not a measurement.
{"formula": "Na4Ga3Ge3O12Cl", "space_group": "P-43n", "property": "band gap under pressure", "method": {"name": "r²SCAN, from cells of slightly less and more volume with the shape and atoms relaxed, at 0 K", "program": "dft", "known_error": "In our tests of r²SCAN on nine mostly stiff crystals without moments, the gap's dE/d ln V was on average 1.0 eV from the measured one and its dE/dP 7 meV per GPa, though a soft crystal's error per GPa can be many times that."}, "notes": ["The remaining notes are on the crystal's structure and ground state.", "The gap in r²SCAN is typically 20 to 30% too narrow, by our tests."], "structure": {"cell": {"a": 9.115}, "sites": [["Na", "8e", 0.1694, 0.1694, 0.1694], ["Ga", "6c", 0.25, 0.5, 0], ["Ge", "6d", 0.25, 0, 0.5], ["O", "24i", 0.0826, 0.3618, 0.6454], ["Cl", "2a", 0, 0, 0]], "relaxed_in": "r²SCAN", "starting_structure": "a calculated one from the Materials Cloud three-dimensional crystals database, as copied in the data set Massive Atomic Diversity"}, "values": {"gap_slope_with_pressure_meV_per_GPa": 46.5, "gap_slope_with_log_volume_eV": -2.63, "least_direct_gap_slope_with_log_volume_eV": -2.63, "hydrostatic_bulk_modulus_GPa": 56.4}, "ground_state": {"method": "r²SCAN", "program": "dft", "energy_above_hull_meV_per_atom": 0, "band_gap_eV": 4.28, "magnetic_order": "none"}, "notes_on_the_results": {"notes": ["With 2% less and more volume (steps of 0.02 in ln V), and the shape and atoms relaxed, the pressure changes by +1.18 and −1.08 GPa, which is a bulk modulus of 56.4 GPa.", "The r²SCAN gap changes by +52 meV when squeezed and by −53 meV when stretched, so dE/d ln V is −2.63 eV and dE/dP is 46.5 meV per GPa.", "The gap stays direct, so the least direct gap has nearly the same slope."]}, "run_times": {"this_property": ["r²SCAN relaxation in a fixed cell, 3 runs (46 atoms, 54 k-points, 4 steps): 20 to 32 s each on 16 vCPUs (AMD EPYC), summing to 83 s.", "r²SCAN single point with band energies, 3 runs (46 atoms, 3×3×3 k-mesh, bands at 6 k-points): 11 to 14 s each on 16 vCPUs (AMD EPYC), summing to 37 s.", "Together these used 32 vCPU-minutes."]}}